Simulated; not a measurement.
{"formula": "Sr3Co2TiO9", "space_group": "C2", "property": "plasma frequency and Fermi velocity", "method": {"name": "r²SCAN+U (U = 2.3 eV on Co and 1.4 eV on Ti)", "program": "The DFT code and BoltzTraP2 26.3.1", "known_error": "In our tests on 28 metals, its plasma frequencies missed the measured ones by 13% in the median and were mostly too high, most of all in the magnets Fe and FeSn, at 1.7 and 2.6 times the measured."}, "notes": ["BoltzTraP2 interpolated the bands from 2414 irreducible k-points. The sums over the Fermi surface are at 300 K, without spin–orbit coupling. The plasma frequency is Drude's, unscreened. All electrons are taken to have one mean free path λ, which isn't calculated. Correlations that make electrons heavier are left out.", "These figures depend on the U, and this method can leave a real Mott insulator metallic.", "These are the figures of the magnetic order that is given, and can change much with that order.", "The remaining notes are on the crystal's structure and ground state.", "r²SCAN+U can choose the wrong magnetic order, or give one to a crystal that really has none.", "With a U, an order of the d orbitals can distort a crystal far more than it really does."], "caution": "Some of these results are doubtful; see the notes after them.", "structure": {"cell": {"a": 9.523, "b": 5.466, "c": 6.691, "beta": 91}, "sites": [["Sr", "2a", 0, 0, 0], ["Sr", "4c", 0.1655, 0.4964, 0.3301], ["Co", "4c", 0.1671, 0.4962, 0.8332], ["Ti", "2b", 0, 0.0031, 0.5], ["O", "2a", 0, 0.5157, 0], ["O", "4c", 0.0845, 0.2282, 0.6697], ["O", "4c", 0.0913, 0.7212, 0.6675], ["O", "4c", 0.1626, 0.9815, 0.3317], ["O", "4c", 0.2448, 0.2803, 0.0006]], "relaxed_in": "r²SCAN+U (U = 2.3 eV on Co and 1.4 eV on Ti)", "starting_structure": "a calculated one from the Alexandria database"}, "values": {"plasma_frequency_eV": 1.05, "rms_fermi_velocity_1e5_m_per_s": 2.33, "resistivity_times_mean_free_path_1e-16_ohm_m2": 129, "lowest_plasma_frequency_eV": 0.82, "highest_plasma_frequency_eV": 1.38, "resistivity_times_mean_free_path_along_best_axis_1e-16_ohm_m2": 76.3, "resistivity_times_mean_free_path_along_worst_axis_1e-16_ohm_m2": 208, "spin_polarisation_of_current_percent": 78}, "ground_state": {"method": "r²SCAN+U", "program": "dft", "energy_above_hull_meV_per_atom": 50, "magnetic_order": "ferromagnetic"}, "notes_on_the_results": {"notes": ["The plasma frequency is 1.38 eV at 10° from [10−1], 0.87 along b and 0.82 at 24° from the normal to the ab plane, with a root mean square of 1.05.", "The resistivity times λ is 76.3 × 10⁻¹⁶ Ω m² at 7° from [10−1], 188 along b and 208 at 27° from the normal to the ab plane, with a harmonic mean of 129.", "The mean plasma frequency is 1.00 eV for the majority spin and 0.35 eV for the minority spin, which add in squares. In these sums the two spins have 0.04 and 0.06 states per eV and atom, with root-mean-square velocities of 3.54 and 0.99 × 10⁵ m/s. With one relaxation time, the current's spin polarisation is 78%, in favour of the majority spin.", "In this method it has few carriers, whose number rests on a slight overlap of the bands, so these figures are only rough.", "The remaining notes are on the crystal's structure and ground state.", "The crystal's relaxation began in space group P-3m1 with 15 atoms in the primitive cell, and didn't keep that symmetry.", "The crystal comes out as a metal with its U, which suits insulators: a U favours moments, and an order of charges or orbitals that would open a gap can be missed."]}, "run_times": {"this_property": ["r²SCAN+U single point with band energies, 11 runs (15 atoms, 486 k-points, spin-polarised): from 56 s (bands at 134 k-points) to 96 s (bands at 604 k-points) on 16 vCPUs (AMD EPYC), summing to 16 min.", "BoltzTraP2, band interpolation and Boltzmann transport, 4 runs (15 atoms, 10 bands): from 4 s (134 irreducible k-points) to 34 s (2,414 irreducible k-points) on 4 vCPUs (AMD EPYC), summing to 51 s.", "Together these used 4.4 vCPU-hours."]}}